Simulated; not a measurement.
{"formula": "C6H11NO2", "space_group": "P-1", "property": "Bader charges", "method": {"name": "r²SCAN+rVV10, with Bader's analysis of the density", "program": "our DFT code", "known_error": "In our tests on over 100 crystals, our DFT code's and VASP's mean charges of an element differed by 0.01 e in the median, and by about 0.3 e at most, in perchlorates, where our DFT code's match a calculation with all the electrons."}, "notes": ["Sites are numbered by element in the order of the structure's list, and are given only where an element's atoms differ by 0.05 e or more.", "A Bader charge is not an oxidation state: in a salt it's usually smaller, and in an alloy it also counts how the atoms share the space.", "Our own script averages the atoms' charges, and gives any maximum of the density on a bond between two like atoms of a non-metal or metalloid to those atoms.", "The remaining notes are on the crystal's structure and ground state.", "In a crystal of molecules, the gap in r²SCAN+rVV10 was typically 35 to 45% narrower than by G₀W₀ in our tests."], "structure": {"cell": {"a": 5.034, "b": 6.317, "c": 10.83, "alpha": 96.9, "beta": 102.04, "gamma": 114.11}, "sites": [["C", "2i", -0.027, 0.3009, 0.2633], ["C", "2i", 0.0593, 0.7992, 0.8777], ["C", "2i", 0.1194, 0.57, 0.2701], ["C", "2i", 0.1716, 0.2325, 0.3614], ["C", "2i", 0.2281, 0.375, 0.0925], ["C", "2i", 0.3551, 0.6104, 0.195], ["H", "2i", 0.0566, 0.3847, 0.7788], ["H", "2i", 0.0836, 0.9806, 0.8924], ["H", "2i", 0.1021, 0.6946, 0.4562], ["H", "2i", 0.1765, 0.3998, -0.0062], ["H", "2i", 0.2452, 0.7542, 0.7151], ["H", "2i", 0.2625, 0.8029, 0.9406], ["H", "2i", 0.3161, 0.9017, 0.389], ["H", "2i", 0.3939, 0.304, 0.1008], ["H", "2i", 0.3951, 0.7666, 0.1539], ["H", "2i", 0.4482, 0.7141, 0.4505], ["H", "2i", 0.43, 0.3554, 0.7371], ["O", "2i", 0.1886, 0.2913, 0.4799], ["O", "2i", 0.3092, 0.1244, 0.3209], ["N", "2i", 0.2567, 0.7277, 0.4019]], "relaxed_in": "r²SCAN+rVV10", "starting_structure": "a measured one from the Crystallography Open Database"}, "values": {"mean_charges_e": {"C": 0.34, "H": 0.16, "O": -1.28, "N": -1.19}, "charges_of_unlike_sites_e": {"C1": -0.02, "C2": 0.01, "C3": 0.34, "C4": 1.71, "C5": 0.01, "C6": 0.0, "H1": 0.03, "H2": 0.03, "H3": 0.51, "H4": -0.01, "H5": 0.08, "H6": -0.01, "H7": 0.51, "H8": 0.01, "H9": 0.02, "H10": 0.51, "H11": 0.01}, "mean_basin_volumes_Å3": {"C": 7.5, "H": 5.3, "O": 16.8, "N": 12.6}}, "ground_state": {"method": "r²SCAN+rVV10", "program": "our DFT code", "energy_above_hull_meV_per_atom": 87, "magnetic_order": "none"}, "notes_on_the_results": {"notes": ["The remaining notes are on the crystal's structure and ground state.", "Its volume ends 7% smaller than in the measured structure from which it began. The calculation leaves out thermal and zero-point expansion."]}, "run_times": {"this_property": ["Our DFT code, r²SCAN+rVV10 single point with Bader charges (40 atoms, 140 k-points): 17 s on 16 vCPUs (AMD EPYC)."]}}